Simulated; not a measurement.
{"formula": "Au6Ge2Bi", "space_group": "C2/m", "property": "relaxed structure and formation energy", "method": {"name": "r²SCAN", "program": "dft", "known_error": "On alloys and other crystals with few anions or none in our tests, it missed measured formation enthalpies by 0.05 eV per atom and volumes by 1.5% on average. Its competing phases and elements may have used any of our builds. Put on one zero, their energies agreed within 0.13 meV per atom in nine of ten, but about one magnetic run in fifty ended in another state."}, "notes": ["A learned potential took the relaxation's first steps, and DFT finished it. No distortion of lower symmetry was looked for, except any that an order of spins or orbitals brings, so the crystal may be unstable against one.", "The values with spin–orbit coupling rest on a further run, with no atom moved. All the others leave it out.", "The hull is built from a list of measured and predicted phases of these elements, in the same method. Most of those were relaxed by a learned potential and then loosely by DFT, which in a few left the potential's cell as it was.", "In our tests the cohesive energies of 22 transition metals missed by 0.4 eV per atom on average, and a compound carries its elements' errors in proportion.", "Without spin–orbit coupling, which lowers free atoms of Tl, Pb, Bi and Po, the cohesive energy is too high.", "The states at the Fermi level are averaged over about 0.1 eV.", "A label such as Au1 counts that element's sites, in the structure's order.", "The formation energy is relative to fcc Au, diamond Ge and rhombohedral Bi.", "Our list of phases has no other structure of this formula, so none was compared."], "values": {"formation_energy_eV_per_atom": 0.075, "energy_above_hull_meV_per_atom": 78, "cohesive_energy_eV_per_atom": 3.32, "band_gap_eV": 0.0, "states_at_fermi_level_per_eV_per_atom": 0.35, "unenhanced_sommerfeld_coefficient_mJ_per_K2_per_mol_of_atoms": 0.83, "density_g_per_cm3": 13.9, "volume_Å3_per_atom": 20.4, "magnetic_order": "none", "formation_energy_with_spin_orbit_eV_per_atom": 0.085, "band_gap_with_spin_orbit_eV": 0.0, "states_at_fermi_level_with_spin_orbit_per_eV_per_atom": 0.35, "dimensions_of_bonding": 3, "is_polar": false, "nearest_neighbours_Å": {"Au–Ge": 2.58, "Au–Bi": 2.96}, "neighbours": {"Au1": "2 Ge at 2.58 Å, 4 Au (2 at 2.78, 1 at 2.88 and 1 at 3.15 Å) and 1 Bi at 2.96 Å", "Au2": "1 Ge at 2.71 Å, 5 Au (2 at 2.81, 2 at 2.84 and 1 at 3.15 Å) and 3 Bi (2 at 3.03 and 1 at 3.38 Å)", "Au3": "3 Ge (1 at 2.60 and 2 at 2.72 Å) and 4 Au (2 at 2.78 and 2 at 2.84 Å)", "Ge": "6 Au at 2.58 to 2.72 Å", "Bi": "8 Au (2 at 2.96, 4 at 3.03 and 2 at 3.38 Å)"}, "shortest_distances_of_other_pairs_Å": {"Ge–Ge": 3.64, "Ge–Bi": 3.8, "Bi–Bi": 3.96}, "lowest_mixture_of_other_formulas": [{"formula": "Au", "share_of_atoms": 0.556}, {"formula": "AuBi", "space_group": "P6_3/mmc", "share_of_atoms": 0.222, "formation_energy_eV_per_atom": -0.012, "structure_is_from": "Alexandria"}, {"formula": "Ge", "share_of_atoms": 0.222}], "energy_above_that_mixture_meV_per_atom": 78}, "structure": {"cell": {"a": 10.864, "b": 3.956, "c": 8.733, "beta": 101.97}, "sites": [["Au", "4i", 0.024, 0, 0.6683], ["Au", "4i", 0.2861, 0, 0.904], ["Au", "4i", 0.2951, 0, 0.3289], ["Ge", "4i", 0.3675, 0, 0.6313], ["Bi", "2a", 0, 0, 0]], "relaxed_in": "r²SCAN", "before_relaxation": {"source": "a calculated one from the Alexandria database", "space_group": "C2/m", "cell": {"a": 10.629, "b": 4.119, "c": 8.794, "beta": 101.57}, "sites": [["Au", "4i", 0.0266, 0, 0.6677], ["Au", "4i", 0.2863, 0, 0.9057], ["Au", "4i", 0.2895, 0, 0.3213], ["Ge", "4i", 0.3689, 0, 0.6252], ["Bi", "2a", 0, 0, 0]]}}, "notes_on_the_results": {"notes": ["No lower state came from starting with parallel spins."]}, "run_times": {"relaxation_and_ground_state": ["The learned potential PET-MAD, first guess at the structure, which DFT may not use (9 atoms): 13 s on 4 vCPUs (AMD EPYC).", "r²SCAN single point, 2 runs (9 atoms): 13 s (60 k-points, spin-polarised) and 13 s (200 k-points, light settings) on 4 vCPUs (AMD EPYC).", "r²SCAN single point, 3 runs (9 atoms): from 8 s to 12 s (both of those: 200 k-points, spin-polarised, light settings) on 16 vCPUs (AMD EPYC), summing to 31 s.", "r²SCAN relaxation, 2 runs (9 atoms): 16 s (200 k-points, 7 steps) and 22 s (540 k-points, 5 steps) on 16 vCPUs (AMD EPYC).", "r²SCAN single point with band energies (9 atoms, 240 k-points, bands at 353 k-points): 22 s on 16 vCPUs (AMD EPYC).", "r²SCAN single point with density of states (9 atoms, 128 k-points, 1,024-point k-mesh for the density of states): 12 s on 16 vCPUs (AMD EPYC).", "r²SCAN+SOC single point with density of states (9 atoms, 128 k-points, 1,024-point k-mesh for the density of states): 50 s on 16 vCPUs (AMD EPYC).", "Together these used 43 vCPU-minutes."]}}